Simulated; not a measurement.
{"formula": "LiGaSnSe4", "space_group": "I-4", "property": "band gap", "method": {"name": "HSE06, without phonons or spin–orbit coupling, but for the values that name the coupling", "program": "dft", "known_error": "In our tests on 150 semiconductors to which it gave 1 to 4 eV, HSE06 missed the measured gap by 0.3 eV on average, and was up to about 1 eV too narrow in ionic ones."}, "notes": ["The change that spin–orbit coupling makes to the gap is from HSE06 made self-consistent with it.", "In our tests on 16 gaps under 4 eV, HSE06 with the coupling was 0.2 eV narrower than measured on average, and it can be 1 eV narrower in an ionic crystal."], "structure": {"cell": {"a": 5.821, "c": 10.772}, "sites": [["Li", "2a", 0, 0, 0], ["Ga", "2c", 0, 0.5, 0.25], ["Sn", "2b", 0, 0, 0.5], ["Se", "8g", 0.245, 0.2547, 0.639]], "relaxed_in": "r²SCAN+rVV10", "starting_structure": "a calculated one, made by putting other elements into a structure from the Materials Project or the Crystallography Open Database and relaxing it with the learned potential PET-OMat"}, "values": {"band_gap_eV": 2.63, "gap_type": "direct", "valence_top_at": "Γ", "conduction_bottom_at": "Γ", "least_direct_gap_eV": 2.63, "band_gap_with_spin_orbit_eV": 2.49, "least_direct_gap_with_spin_orbit_eV": 2.49}, "ground_state": {"method": "r²SCAN+rVV10", "program": "dft", "energy_above_hull_meV_per_atom": 25, "band_gap_eV": 2.11, "band_gap_with_spin_orbit_eV": 1.99, "magnetic_order": "none"}, "run_times": {"this_property": ["HSE06 single point with band energies, 2 runs (7 atoms, bands at 2 k-points): 10 s (4×4×4 k-mesh) and 11 s (3×3×3 k-mesh) on 16 vCPUs.", "HSE06+SOC single point with band energies (7 atoms, 3×3×3 k-mesh, bands at 2 k-points): 99 s on 16 vCPUs (Intel Xeon).", "Together these used 32 vCPU-minutes."]}}